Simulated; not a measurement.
{"formula": "LaIr2O6", "space_group": "P-31m", "property": "effective masses", "method": {"name": "r²SCAN without spin–orbit coupling or phonons, as the bare bands' conductivity masses, averaged over each edge's carriers at 300 K", "program": "The DFT code and BoltzTraP2 26.3.1", "known_error": "We have no test on magnets or on bands as narrow as its electrons' and holes', whose masses depend strongly on the functional, and whose real carriers often hop as small polarons."}, "notes": ["A carrier's mass is the harmonic mean over directions.", "The distance to the next band is the least at one k-point, among the states within 0.1 eV of the edge.", "The moments are held in their order, which a real crystal may have lost at 300 K. Another order, even of nearly the same energy, can halve or double a heavy mass.", "Values are capped at 50 mₑ. A heavier mass is only rough, and the interpolation's noise can make it far too light.", "The remaining notes are on the crystal's structure and ground state.", "The ground state's two gaps alone don't show whether spin–orbit coupling has inverted the bands.", "With spin–orbit coupling a gap in r²SCAN is usually too narrow, unless the bands are inverted, so it needn't be nearer the real one than the gap without.", "The magnetic orders were compared without spin–orbit coupling, which is strong on Ir, and can change which is lowest.", "r²SCAN can choose the wrong magnetic order, or give one to a crystal that really has none."], "caution": "Some of these results are doubtful; see the notes after them.", "values": {"electron_mass_mₑ": 5.3, "electron_masses_by_direction_mₑ": {"in the ab plane": 3.6, "along c": "over 50"}, "electron_density_of_states_mass_mₑ": 5.0, "effective_density_of_conduction_states_at_300_K_per_cm3": 2.8e+20, "distance_to_the_next_conduction_band_of_its_spin_eV": 0.17, "hole_mass_mₑ": 3.3, "hole_masses_by_direction_mₑ": {"in the ab plane": 2.6, "along c": 8.1}, "hole_density_of_states_mass_mₑ": 9.3, "effective_density_of_valence_states_at_300_K_per_cm3": 7.1e+20, "distance_to_the_next_valence_band_of_its_spin_eV": 0.0}, "structure": {"cell": {"a": 5.264, "c": 5.112}, "sites": [["La", "1a", 0, 0, 0], ["Ir", "2d", "1/3", "2/3", 0.5], ["O", "6k", 0.3663, 0, 0.2927]], "relaxed_in": "r²SCAN", "starting_structure": "a calculated one from the Alexandria database"}, "ground_state": {"method": "r²SCAN", "program": "dft", "energy_above_hull_meV_per_atom": 56, "magnetic_order": "antiferromagnetic"}, "notes_on_the_results": {"notes": ["Spin–orbit coupling, which is left out, takes much of r²SCAN's gap, so the real masses may be far from these, and even several times lighter.", "Electrons: 3.59 mₑ in the ab plane and 120 along c, with a harmonic mean of 5.30. Their density-of-states mass, with all bands and valleys, is 4.99 mₑ. At the edge's own wavevector, the next band of its spin lies 0.21 eV higher. Among the states within 0.1 eV of the edge, that vertical distance falls to about 0.17 eV.", "The gap of these bands, 0.33 eV, is well under HSE06's, 0.74, but HSE06 can overstate the gaps of such compounds, so either may be the nearer.", "The real crystal may be a metal, without these band edges.", "The magnetic cell is twice as large as the crystal's primitive cell. That folds the bands, so the next band can be the same one, brought from another wavevector.", "The remaining notes are on the crystal's structure and ground state.", "Without a U, the gap in r²SCAN of a compound with moments on an open d shell can be several times too narrow."]}, "run_times": {"this_property": ["r²SCAN single point with band energies, 6 runs (18 atoms, 500 k-points, spin-polarised): from 10 s (bands at 1 k-point) to 44 s (bands at 320 k-points) on 16 vCPUs, summing to 2.4 min.", "BoltzTraP2, band interpolation and Boltzmann transport (18 atoms, 16 bands, 344 irreducible k-points): 12 s on 4 vCPUs (AMD EPYC).", "Together these used 39 vCPU-minutes."]}}